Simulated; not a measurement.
{"formula": "LaTaO4", "space_group": "Cmc2_1", "property": "self-trapping of a carrier as a small polaron", "of": {"carrier": "electron"}, "method": {"name": "r²SCAN supercell at one k-point, searched from several distortions in PBEsol, with the carrier's self-interaction avoided by taking its energy from an orbital of the distorted, neutral cell and its forces from a run with a twentieth of it, and corrected for the cell's size", "program": "VASP 6.6.1, with our DFT code for the permittivities, and pydefect 0.10.1 for the correction", "known_error": "In 34 cases in oxides and halides, of which only three were free holes, it agreed with measurement on whether a carrier traps itself."}, "notes": ["A starting distortion around a single atom was calculated for Ta, and for no other element.", "Only a few of the crystal's bonds and sites were distorted, so a trap elsewhere isn't ruled out.", "The values leave out spin–orbit coupling.", "The remaining notes are on the crystal's structure and ground state.", "In a wide-gap oxide of Ti, V, Nb, Ta, Mo or W, the gap in r²SCAN is typically 0 to 15% below the measured edge of absorption, by our tests."], "caution": "Some of these results are doubtful; see the notes after them.", "values": {"trapping_energy_eV": 0.0}, "structure": {"cell": {"a": 3.952, "b": 14.707, "c": 5.649}, "sites": [["La", "4a", 0, 0.1712, 0], ["Ta", "4a", 0, 0.4148, 0.0473], ["O", "4a", 0, 0.0865, 0.5801], ["O", "4a", 0, 0.301, 0.2536], ["O", "4a", 0, 0.3367, 0.7804], ["O", "4a", 0, 0.4692, 0.3901]], "relaxed_in": "r²SCAN", "starting_structure": "a measured one from the Crystallography Open Database"}, "ground_state": {"method": "r²SCAN", "program": "our DFT code", "energy_above_hull_meV_per_atom": 0, "magnetic_order": "none"}, "notes_on_the_results": {"notes": ["The perfect crystal gains by a distortion that a defect or a carrier set off in another calculation, so it is probably unstable at 0 K, and these numbers are for the undistorted form.", "The supercell has 60 atoms, and its images lie 9.5 Å apart. In that cell, at one mean-value k-point, away from Γ, VASP relaxed two starting distortions with PBEsol, and then with r²SCAN the lowest that stayed localised and the likeliest that didn't. In r²SCAN, at that k-point, the undistorted cell's lowest empty orbital is 74% on Ta, 13% on O and 13% on La, counting only what lies within spheres about the atoms, which would miss much of it if it is s-like.", "No self-trapped electron was found. Held on a single Ta (one with 6 O neighbours), it costs 0.03 eV more than a free electron at the conduction-band bottom, and is on the verge of spreading out. So the trapping energy is given as 0, though that cost is within this method's error. A large polaron, wider than the cell, isn't ruled out.", "Another form of this crystal is 5 meV per atom lower, so this one may be unstable to a distortion that this supercell can't hold."]}, "run_times": {"this_property": ["Our DFT code, r²SCAN DFPT Γ-point phonons, permittivity and Born charges with their ground state (12 atoms, 48 k-points, further k-points of its own for the field's response): 23 s on 16 vCPUs (AMD EPYC).", "pydefect, finite-size charge corrections, 4 runs: 3 s each on 4 vCPUs, summing to 12 s."]}}